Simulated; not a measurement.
{"formula": "BaSCl", "space_group": "Immm", "property": "band gap", "method": {"name": "HSE06, without phonons or spin–orbit coupling, but for the values that name the coupling", "program": "dft", "known_error": "In our tests on 150 semiconductors to which it gave 1 to 4 eV, HSE06 missed the measured gap by 0.3 eV on average, and was up to about 1 eV too narrow in ionic ones."}, "notes": ["Coordinates of k are in the reciprocal axes of the conventional cell."], "values": {"band_gap_eV": 3.43, "gap_type": "direct", "valence_top_at": "zone-boundary point k = (0, 0, 1)", "conduction_bottom_at": "zone-boundary point k = (0, 0, 1)", "least_direct_gap_eV": 3.43, "band_gap_with_spin_orbit_eV": 3.42}, "structure": {"cell": {"a": 4.479, "b": 5.74, "c": 14.902}, "sites": [["Ba", "4i", 0, 0, 0.3636], ["S", "4g", 0, 0.3146, 0], ["Cl", "4j", 0.5, 0, 0.2178]], "relaxed_in": "r²SCAN+rVV10", "starting_structure": "a calculated one from the Alexandria database"}, "ground_state": {"method": "r²SCAN+rVV10", "program": "dft", "energy_above_hull_meV_per_atom": 36, "band_gap_eV": 2.58, "magnetic_order": "none"}, "notes_on_the_results": {"notes": ["The valence bands are as high at Γ, to within 0.01 eV.", "The gap with spin–orbit coupling is HSE06's, less the 0.01 eV that the coupling takes from the gap in r²SCAN on this structure."]}, "run_times": {"this_property": ["HSE06 single point with band energies, 2 runs (6 atoms, 48 k-points): 7 s (bands at 1 k-point) and 14 s (bands at 2 k-points) on 16 vCPUs (AMD EPYC).", "r²SCAN single point, 2 runs (6 atoms): 4 s (48 k-points) and 7 s (200 k-points) on 4 vCPUs (Intel Xeon).", "r²SCAN single point with band energies, 2 runs (6 atoms, 48 k-points): 7 s (bands at 15 k-points) and 11 s (bands at 60 k-points) on 4 vCPUs (Intel Xeon).", "r²SCAN+SOC single point with band energies (6 atoms, 48 k-points, with a search for the band edges over many further k-points): 11 s on 16 vCPUs (AMD EPYC).", "Together these used 10 vCPU-minutes.", "Of these, the runs added for a study of the band edges with spin–orbit coupling (methods run: r²SCAN, r²SCAN+SOC) used 4.9 vCPU-minutes.", "A calculation may also rest on runs that weren't added for it."]}}